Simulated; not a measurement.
{"formula": "Ba2Au4In3Sb", "space_group": "P-4m2", "property": "plasma frequency and Fermi velocity", "method": {"name": "r²SCAN", "program": "The DFT code and BoltzTraP2 26.3.1", "known_error": "In our tests on 28 metals, its plasma frequencies missed the measured ones by 13% in the median and were mostly too high, most of all in the magnets Fe and FeSn, at 1.7 and 2.6 times the measured."}, "notes": ["BoltzTraP2 interpolated the bands from 1281 irreducible k-points. The sums over the Fermi surface are at 300 K, without spin–orbit coupling. The plasma frequency is Drude's, unscreened. All electrons are taken to have one mean free path λ, which isn't calculated. Correlations that make electrons heavier are left out."], "structure": {"cell": {"a": 4.961, "c": 10.824}, "sites": [["Ba", "2g", 0, 0.5, 0.2466], ["Au", "1a", 0, 0, 0], ["Au", "1b", 0.5, 0.5, 0], ["Au", "2g", 0, 0.5, 0.6321], ["In", "1c", 0.5, 0.5, 0.5], ["In", "2g", 0, 0.5, 0.8847], ["Sb", "1d", 0, 0, 0.5]], "relaxed_in": "r²SCAN", "starting_structure": "a calculated one from the Alexandria database"}, "values": {"plasma_frequency_eV": 3.62, "rms_fermi_velocity_1e5_m_per_s": 4.57, "resistivity_times_mean_free_path_1e-16_ohm_m2": 19.5, "lowest_plasma_frequency_eV": 2.11, "highest_plasma_frequency_eV": 4.17, "resistivity_times_mean_free_path_along_best_axis_1e-16_ohm_m2": 14.8, "resistivity_times_mean_free_path_along_worst_axis_1e-16_ohm_m2": 52.7}, "ground_state": {"method": "r²SCAN", "program": "dft", "energy_above_hull_meV_per_atom": 89, "magnetic_order": "none"}, "notes_on_the_results": {"notes": ["The plasma frequency is 4.17 eV in the ab plane and 2.11 along c, with a root mean square of 3.62. On their own k-mesh, these sums have 0.64 states per eV and atom at the Fermi level.", "The resistivity times λ is 14.8 × 10⁻¹⁶ Ω m² in the ab plane and 52.7 along c, with a harmonic mean of 19.5."]}, "run_times": {"this_property": ["r²SCAN single point with band energies (10 atoms, 192 k-points, bands at 40 k-points): 31 s on 4 vCPUs (AMD EPYC).", "r²SCAN single point with band energies, 8 runs (10 atoms, 192 k-points): from 11 s (bands at 90 k-points) to 74 s (bands at 1,281 k-points) on 16 vCPUs, summing to 5.4 min.", "BoltzTraP2, band interpolation and Boltzmann transport, 5 runs (10 atoms): from 4 s (5 bands, 40 irreducible k-points) to 12 s (6 bands, 1,281 irreducible k-points) on 4 vCPUs (AMD EPYC), summing to 30 s.", "Together these used 90 vCPU-minutes."]}}